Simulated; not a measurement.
{"material": "Al₀.₅₆₂₅Ga₀.₄₃₇₅N/Al₀.₃₇₅Ga₀.₆₂₅N on GaN(0001)", "family": "junctions of wurtzite nitrides and oxides", "design": {"substrate": "GaN", "face": "0001", "first": "Al0.5625Ga0.4375N", "second": "Al0.375Ga0.625N"}, "junction": "Al₀.₅₆₂₅Ga₀.₄₃₇₅N/Al₀.₃₇₅Ga₀.₆₂₅N on GaN(0001)", "substrate": "GaN", "face": "0001", "method": "VASP. Each layer is strained to the substrate's lattice and relaxed in r²SCAN+rVV10. Its band edges are HSE06's, plus the shift that spin–orbit coupling gives the valence edge in r²SCAN. A superlattice of the two, relaxed in r²SCAN, lines them up. An alloy's conduction edge is the centre of its lowest unfolded valley.", "check_against_measurements": {"summary": "Against ten measured wurtzite junctions, all with GaN or ZnO as one side, changes in the barrier for holes were worse than predicting none. That comes from ScAlN on GaN, which missed a second-hand value (Jin et al., 2020, as quoted by Lonergan et al., 2026) by 0.79 eV. Our DFT code gives the same barrier within 0.01, and the cause is unchecked. Scandium was left out of these rules after that was seen. The other nine missed by 0.07 on average, where their measured barriers average only 0.11 and none is over 0.25, so they miss the bar too. Of four barriers for electrons, two came out at about half the measured value, and one at over twice it. Larger barriers are unchecked, and the gaps weren't scored.", "properties": {"barrier for electrons": {"bar": "missed, with only four measured junctions against the six needed, which were 0.18 eV off on barriers that average 0.33", "least_change_taken_as_resolved": "0.35 eV"}, "barrier for holes": {"bar": "missed, with an error in a change of 0.25 eV, or 0.09 without one junction with scandium, where predicting no change has 0.17 and the bar is half of that", "least_change_taken_as_resolved": "0.35 eV"}}, "failed": {"barrier for holes, counting one junction with scandium, which was then left out of the family": "an error in a change of 0.25 eV, against a bar of 0.09 and 0.17 for predicting no change"}}, "limits": "The atoms are at rest and the interfaces abrupt. Each layer is taken as coherent and uniform, whether or not it could be grown so. This method's gaps are mostly too small, by up to about 0.3 eV in cubic III–V compounds, 0.5 in cubic II–VI ones and 0.9 in ZnO, so it can close a narrow gap that is really open. On this polar face the layers' polarisation gives them fields. The barriers are the steps at the interfaces, without those. An alloy's small cell can split its top valence bands without any strain, which lifts its valence edge. The small cell also mixes the valleys, so the conduction edge can lie 0.3 eV above the cell's lowest level, and is then uncertain by about 0.1. The line-up is the mean over two cuts of the alloy's cell, of which the first is shown.", "definition": "A barrier is the step in energy that a carrier meets in passing from the first layer into the second, as the mean of the superlattice's two interfaces. For electrons it is the second layer's conduction edge less the first's, and for holes the first layer's valence edge less the second's.", "barriers_eV": {"HSE06": {"electrons": -0.209, "holes": -0.126}, "HSE06 with spin–orbit coupling": {"electrons": -0.209, "holes": -0.127}}, "alignment_as_calculated": "of type I, with both carriers in the second layer, though its smaller barrier is near enough to zero for the method's error to change the type", "fields_along_0001_in_the_superlattices_layers_MV_per_cm": [1.0, -1.0], "first_layer": {"material": "Al0.5625Ga0.4375N", "cell": "one special quasirandom structure of 32 atoms", "unstrained_a_by_Vegards_law_A": 3.137, "mean_strain_in_plane_percent": 1.43, "strain_along_growth_axis_percent": -0.57, "mean_tensile_stress_in_plane_GPa": 6.7, "mean_bond_lengths_A": {"Al–N": 1.907, "Ga–N": 1.958}, "band_gap_eV": {"HSE06": 4.216, "HSE06 with spin–orbit coupling": 4.217}, "HSE06_valleys_above_conduction_edge_eV": {"Γ": [0.0], "U": [1.55, 1.55, 1.56], "K": [2.13], "M": [2.16, 2.17, 2.17]}, "r2SCAN_splitting_of_top_two_valence_bands_by_strain_and_the_cells_low_symmetry_eV": 0.149, "structure_before_relaxing": {"cell_A": [[6.364, 0.0, 0.0], [-3.182, 5.511, 0.0], [0.0, 0.0, 10.038]], "symbols": ["Al", "N", "Al", "N", "Ga", "N", "Al", "N", "Ga", "N", "Al", "N", "Al", "N", "Ga", "N", "Al", "N", "Ga", "N", "Al", "N", "Ga", "N", "Ga", "N", "Al", "N", "Al", "N", "Ga", "N"], "positions_A": [[0.0, 1.837, 1.255], [0.0, 1.837, 3.137], [1.591, 0.919, 3.764], [1.591, 0.919, 0.627], [0.0, 1.837, 6.274], [0.0, 1.837, 8.156], [1.591, 0.919, 8.783], [1.591, 0.919, 5.646], [-1.591, 4.593, 1.255], [-1.591, 4.593, 3.137], [0.0, 3.674, 3.764], [0.0, 3.674, 0.627], [-1.591, 4.593, 6.274], [-1.591, 4.593, 8.156], [0.0, 3.674, 8.783], [0.0, 3.674, 5.646], [3.182, 1.837, 1.255], [3.182, 1.837, 3.137], [4.773, 0.919, 3.764], [4.773, 0.919, 0.627], [3.182, 1.837, 6.274], [3.182, 1.837, 8.156], [4.773, 0.919, 8.783], [4.773, 0.919, 5.646], [1.591, 4.593, 1.255], [1.591, 4.593, 3.137], [3.182, 3.674, 3.764], [3.182, 3.674, 0.627], [1.591, 4.593, 6.274], [1.591, 4.593, 8.156], [3.182, 3.674, 8.783], [3.182, 3.674, 5.646]]}, "structure_after_relaxing": {"cell_A": [[6.364, 0.0, 0.0], [-3.182, 5.511, 0.0], [0.0, 0.0, 10.066]], "symbols": ["Al", "N", "Al", "N", "Ga", "N", "Al", "N", "Ga", "N", "Al", "N", "Al", "N", "Ga", "N", "Al", "N", "Ga", "N", "Al", "N", "Ga", "N", "Ga", "N", "Al", "N", "Al", "N", "Ga", "N"], "positions_A": [[0.008, 1.834, 1.248], [0.039, 1.856, 3.154], [1.594, 0.922, 3.758], [1.594, 0.955, 0.634], [0.009, 1.836, 6.264], [0.036, 1.815, 8.214], [1.596, 0.917, 8.791], [1.628, 0.901, 5.65], [-1.592, 4.598, 1.264], [-1.593, 4.593, 3.229], [-0.002, 3.669, 3.766], [-0.003, 3.639, 0.668], [-1.591, 4.597, 6.245], [-1.592, 4.638, 8.152], [-0.004, 3.68, 8.779], [-0.002, 3.709, 5.663], [3.175, 1.836, 1.251], [3.143, 1.86, 3.15], [4.77, 0.926, 3.756], [4.771, 0.957, 0.694], [3.175, 1.838, 6.261], [3.143, 1.815, 8.158], [4.765, 0.919, 8.789], [4.739, 0.904, 5.709], [1.593, 4.589, 1.264], [1.594, 4.55, 3.217], [3.184, 3.667, 3.775], [3.185, 3.636, 0.659], [1.592, 4.587, 6.244], [1.59, 4.594, 8.14], [3.184, 3.674, 8.77], [3.185, 3.669, 5.682]]}}, "second_layer": {"material": "Al0.375Ga0.625N", "cell": "one special quasirandom structure of 32 atoms", "unstrained_a_by_Vegards_law_A": 3.152, "mean_strain_in_plane_percent": 0.95, "strain_along_growth_axis_percent": -0.32, "mean_tensile_stress_in_plane_GPa": 4.6, "mean_bond_lengths_A": {"Al–N": 1.905, "Ga–N": 1.954}, "band_gap_eV": {"HSE06": 3.881, "HSE06 with spin–orbit coupling": 3.881}, "HSE06_valleys_above_conduction_edge_eV": {"Γ": [0.0], "U": [1.75, 1.75, 1.75], "K": [2.44], "M": [2.48, 2.48, 2.48]}, "r2SCAN_splitting_of_top_two_valence_bands_by_strain_and_the_cells_low_symmetry_eV": 0.099, "structure_before_relaxing": {"cell_A": [[6.364, 0.0, 0.0], [-3.182, 5.511, 0.0], [0.0, 0.0, 10.146]], "symbols": ["Al", "N", "Ga", "N", "Ga", "N", "Al", "N", "Ga", "N", "Al", "N", "Ga", "N", "Ga", "N", "Ga", "N", "Ga", "N", "Ga", "N", "Al", "N", "Ga", "N", "Ga", "N", "Al", "N", "Al", "N"], "positions_A": [[0.0, 1.837, 1.268], [0.0, 1.837, 3.171], [1.591, 0.919, 3.805], [1.591, 0.919, 0.634], [0.0, 1.837, 6.341], [0.0, 1.837, 8.244], [1.591, 0.919, 8.878], [1.591, 0.919, 5.707], [-1.591, 4.593, 1.268], [-1.591, 4.593, 3.171], [0.0, 3.674, 3.805], [0.0, 3.674, 0.634], [-1.591, 4.593, 6.341], [-1.591, 4.593, 8.244], [0.0, 3.674, 8.878], [0.0, 3.674, 5.707], [3.182, 1.837, 1.268], [3.182, 1.837, 3.171], [4.773, 0.919, 3.805], [4.773, 0.919, 0.634], [3.182, 1.837, 6.341], [3.182, 1.837, 8.244], [4.773, 0.919, 8.878], [4.773, 0.919, 5.707], [1.591, 4.593, 1.268], [1.591, 4.593, 3.171], [3.182, 3.674, 3.805], [3.182, 3.674, 0.634], [1.591, 4.593, 6.341], [1.591, 4.593, 8.244], [3.182, 3.674, 8.878], [3.182, 3.674, 5.707]]}, "structure_after_relaxing": {"cell_A": [[6.364, 0.0, 0.0], [-3.182, 5.511, 0.0], [0.0, 0.0, 10.171]], "symbols": ["Al", "N", "Ga", "N", "Ga", "N", "Al", "N", "Ga", "N", "Al", "N", "Ga", "N", "Ga", "N", "Ga", "N", "Ga", "N", "Ga", "N", "Al", "N", "Ga", "N", "Ga", "N", "Al", "N", "Al", "N"], "positions_A": [[-0.002, 1.834, 1.246], [-0.004, 1.877, 3.152], [1.586, 0.923, 3.79], [1.552, 0.937, 0.621], [-0.001, 1.841, 6.356], [0.001, 1.798, 8.308], [1.588, 0.919, 8.894], [1.592, 0.921, 5.737], [-1.595, 4.593, 1.25], [-1.559, 4.571, 3.209], [0.002, 3.669, 3.798], [0.002, 3.635, 0.662], [-1.585, 4.591, 6.354], [-1.621, 4.614, 8.312], [0.005, 3.674, 8.888], [0.036, 3.692, 5.708], [3.184, 1.838, 1.224], [3.185, 1.839, 3.176], [4.777, 0.92, 3.801], [4.812, 0.934, 0.611], [3.184, 1.835, 6.376], [3.182, 1.834, 8.344], [4.777, 0.913, 8.883], [4.772, 0.88, 5.758], [1.593, 4.595, 1.251], [1.557, 4.574, 3.203], [3.179, 3.675, 3.812], [3.179, 3.68, 0.59], [1.587, 4.592, 6.354], [1.622, 4.614, 8.257], [3.177, 3.679, 8.87], [3.148, 3.691, 5.768]]}}, "superlattice_before_relaxing": {"cell_A": [[6.364, 0.0, 0.0], [-3.182, 5.511, 0.0], [0.0, 0.0, 30.356]], "symbols": ["Al", "N", "Al", "N", "Ga", "N", "Al", "N", "Ga", "N", "Al", "N", "Al", "N", "Ga", "N", "Al", "N", "Ga", "N", "Al", "N", "Ga", "N", "Ga", "N", "Al", "N", "Al", "N", "Ga", "N", "Al", "N", "Al", "N", "Ga", "N", "Al", "N", "Al", "N", "Ga", "N", "Ga", "N", "Al", "N", "Al", "N", "Ga", "N", "Ga", "N", "Al", "N", "Ga", "N", "Al", "N", "Ga", "N", "Ga", "N", "Ga", "N", "Ga", "N", "Ga", "N", "Al", "N", "Ga", "N", "Ga", "N", "Al", "N", "Al", "N", "Al", "N", "Ga", "N", "Ga", "N", "Al", "N", "Ga", "N", "Ga", "N", "Ga", "N", "Ga", "N"], "positions_A": [[0.008, 1.834, 1.248], [0.039, 1.856, 3.154], [1.594, 0.922, 3.758], [1.594, 0.955, 0.634], [0.009, 1.836, 6.264], [0.036, 1.815, 8.214], [1.596, 0.917, 8.791], [1.628, 0.901, 5.65], [-1.592, 4.598, 1.264], [-1.593, 4.593, 3.229], [-0.002, 3.669, 3.766], [-0.003, 3.639, 0.668], [-1.591, 4.597, 6.245], [-1.592, 4.638, 8.152], [-0.004, 3.68, 8.779], [-0.002, 3.709, 5.663], [3.175, 1.836, 1.251], [3.143, 1.86, 3.15], [4.77, 0.926, 3.756], [4.771, 0.957, 0.694], [3.175, 1.838, 6.261], [3.143, 1.815, 8.158], [4.765, 0.919, 8.789], [4.739, 0.904, 5.709], [1.593, 4.589, 1.264], [1.594, 4.55, 3.217], [3.184, 3.667, 3.775], [3.185, 3.636, 0.659], [1.592, 4.587, 6.244], [1.59, 4.594, 8.14], [3.184, 3.674, 8.77], [3.185, 3.669, 5.682], [0.008, 1.834, 11.314], [0.039, 1.856, 13.221], [1.594, 0.922, 13.824], [1.594, 0.955, 10.701], [-1.592, 4.598, 11.33], [-1.593, 4.593, 13.295], [-0.002, 3.669, 13.832], [-0.003, 3.639, 10.734], [3.175, 1.836, 11.317], [3.143, 1.86, 13.217], [4.77, 0.926, 13.823], [4.771, 0.957, 10.761], [1.593, 4.589, 11.33], [1.594, 4.55, 13.284], [3.184, 3.667, 13.842], [3.185, 3.636, 10.725], [-0.002, 1.834, 16.346], [-0.004, 1.877, 18.252], [1.586, 0.923, 18.889], [1.552, 0.937, 15.721], [-0.001, 1.841, 21.456], [0.001, 1.798, 23.407], [1.588, 0.919, 23.994], [1.592, 0.921, 20.836], [-1.595, 4.593, 16.349], [-1.559, 4.571, 18.308], [0.002, 3.669, 18.897], [0.002, 3.635, 15.762], [-1.585, 4.591, 21.454], [-1.621, 4.614, 23.412], [0.005, 3.674, 23.988], [0.036, 3.692, 20.807], [3.184, 1.838, 16.324], [3.185, 1.839, 18.275], [4.777, 0.92, 18.901], [4.812, 0.934, 15.711], [3.184, 1.835, 21.476], [3.182, 1.834, 23.443], [4.777, 0.913, 23.983], [4.772, 0.88, 20.858], [1.593, 4.595, 16.351], [1.557, 4.574, 18.302], [3.179, 3.675, 18.912], [3.179, 3.68, 15.689], [1.587, 4.592, 21.453], [1.622, 4.614, 23.357], [3.177, 3.679, 23.97], [3.148, 3.691, 20.868], [-0.002, 1.834, 26.517], [-0.004, 1.877, 28.423], [1.586, 0.923, 29.06], [1.552, 0.937, 25.892], [-1.595, 4.593, 26.52], [-1.559, 4.571, 28.479], [0.002, 3.669, 29.068], [0.002, 3.635, 25.933], [3.184, 1.838, 26.495], [3.185, 1.839, 28.446], [4.777, 0.92, 29.072], [4.812, 0.934, 25.882], [1.593, 4.595, 26.522], [1.557, 4.574, 28.473], [3.179, 3.675, 29.083], [3.179, 3.68, 25.86]]}, "superlattice_after_relaxing": {"cell_A": [[6.364, 0.0, 0.0], [-3.182, 5.511, 0.0], [0.0, 0.0, 30.356]], "symbols": ["Al", "N", "Al", "N", "Ga", "N", "Al", "N", "Ga", "N", "Al", "N", "Al", "N", "Ga", "N", "Al", "N", "Ga", "N", "Al", "N", "Ga", "N", "Ga", "N", "Al", "N", "Al", "N", "Ga", "N", "Al", "N", "Al", "N", "Ga", "N", "Al", "N", "Al", "N", "Ga", "N", "Ga", "N", "Al", "N", "Al", "N", "Ga", "N", "Ga", "N", "Al", "N", "Ga", "N", "Al", "N", "Ga", "N", "Ga", "N", "Ga", "N", "Ga", "N", "Ga", "N", "Al", "N", "Ga", "N", "Ga", "N", "Al", "N", "Al", "N", "Al", "N", "Ga", "N", "Ga", "N", "Al", "N", "Ga", "N", "Ga", "N", "Ga", "N", "Ga", "N"], "positions_A": [[0.003, 1.841, 1.256], [0.035, 1.861, 3.156], [1.594, 0.92, 3.748], [1.589, 0.957, 0.681], [0.01, 1.835, 6.261], [0.035, 1.816, 8.208], [1.596, 0.918, 8.785], [1.627, 0.9, 5.64], [-1.584, 4.585, 1.255], [-1.59, 4.588, 3.22], [-0.002, 3.671, 3.772], [-0.002, 3.625, 0.602], [-1.592, 4.598, 6.243], [-1.594, 4.639, 8.146], [-0.005, 3.681, 8.775], [-0.002, 3.71, 5.663], [3.179, 1.836, 1.259], [3.146, 1.859, 3.152], [4.77, 0.923, 3.757], [4.775, 0.959, 0.692], [3.173, 1.837, 6.255], [3.141, 1.816, 8.15], [4.764, 0.921, 8.785], [4.738, 0.902, 5.707], [1.584, 4.582, 1.248], [1.589, 4.547, 3.205], [3.184, 3.667, 3.771], [3.184, 3.631, 0.664], [1.592, 4.587, 6.247], [1.591, 4.594, 8.137], [3.184, 3.673, 8.769], [3.183, 3.67, 5.675], [0.009, 1.835, 11.304], [0.041, 1.856, 13.202], [1.587, 0.925, 13.826], [1.595, 0.957, 10.69], [-1.591, 4.603, 11.326], [-1.589, 4.597, 13.289], [-0.001, 3.663, 13.824], [-0.004, 3.64, 10.725], [3.174, 1.834, 11.317], [3.143, 1.854, 13.217], [4.779, 0.927, 13.823], [4.77, 0.96, 10.753], [1.59, 4.592, 11.324], [1.589, 4.553, 13.275], [3.183, 3.669, 13.821], [3.185, 3.635, 10.724], [0.004, 1.843, 16.358], [0.001, 1.882, 18.263], [1.585, 0.921, 18.898], [1.552, 0.94, 15.727], [-0.001, 1.842, 21.461], [0.001, 1.8, 23.413], [1.588, 0.921, 23.993], [1.592, 0.921, 20.846], [-1.587, 4.589, 16.345], [-1.555, 4.571, 18.311], [0.003, 3.671, 18.908], [-0.002, 3.627, 15.718], [-1.585, 4.591, 21.462], [-1.621, 4.615, 23.42], [0.007, 3.676, 23.991], [0.036, 3.693, 20.816], [3.177, 1.838, 16.349], [3.182, 1.84, 18.296], [4.78, 0.918, 18.901], [4.81, 0.94, 15.778], [3.185, 1.836, 21.476], [3.182, 1.835, 23.446], [4.777, 0.914, 23.982], [4.774, 0.88, 20.862], [1.585, 4.583, 16.348], [1.555, 4.57, 18.306], [3.18, 3.678, 18.916], [3.183, 3.672, 15.708], [1.587, 4.593, 21.457], [1.622, 4.615, 23.361], [3.177, 3.68, 23.973], [3.148, 3.693, 20.874], [-0.001, 1.833, 26.511], [-0.001, 1.874, 28.416], [1.584, 0.925, 29.072], [1.553, 0.939, 25.889], [-1.594, 4.598, 26.519], [-1.557, 4.577, 28.479], [-0.001, 3.664, 29.057], [0.003, 3.637, 25.939], [3.183, 1.836, 26.493], [3.184, 1.834, 28.445], [4.78, 0.927, 29.078], [4.812, 0.935, 25.882], [1.594, 4.599, 26.526], [1.558, 4.578, 28.486], [3.184, 3.672, 29.072], [3.178, 3.681, 25.867]]}, "run_times": ["r²SCAN+rVV10 relaxation of a strained layer in VASP, 2 runs (32 atoms): 1,131 to 1,183 s each on 16 vCPUs (AMD EPYC).", "r²SCAN and HSE06 levels of a strained layer in VASP, 2 runs (32 atoms): 1,163 to 1,514 s each on 16 vCPUs (Intel Xeon).", "r²SCAN levels of a strained layer, without and with spin–orbit coupling, in VASP, 2 runs (32 atoms): 733 to 858 s each on 16 vCPUs (AMD EPYC).", "r²SCAN relaxation of the superlattice in VASP, 2 runs (96 atoms): 1,069 to 1,075 s each on 60 vCPUs (AMD EPYC, Intel Xeon)."]}